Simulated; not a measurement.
{"formula": "Y2MnO4(AsO4)", "space_group": "I-4m2", "property": "infrared spectrum", "method": {"name": "r²SCAN+U (U = 1.7 eV on Mn), from the harmonic vibrations at Γ and the Born charges, with those charges from Berry phases, and with the electronic permittivity in HSE06", "program": "dft", "known_error": "In our tests of r²SCAN on 200 measured infrared and Raman lines of 41 crystals, half of the frequencies were within 1.6% and nine in ten within 7%, soft ones worst, but no intensity was compared with a measurement; none of those tests was on a magnet."}, "notes": ["In our tests HSE06's electronic permittivity was 5% below the measured one in MnO, and 7 to 25% below PBEsol+U's in four oxides.", "By symmetry, the optical modes are 4A1 + 2B1, seen in Raman spectra alone; 7B2 + 9E, seen in both Raman and infrared spectra; and 2A2, seen in neither.", "Only a few kinds of bond are examined in naming a mode's motion, so it may also stretch others.", "The magnetic order has less symmetry than the atoms, and the modes are averaged over its domains, so any splitting that it causes is left out.", "The lines are at their harmonic, transverse frequencies. Stability away from Γ wasn't calculated. Intensities are areas, averaged over directions and for a mole of the formula as it's written. A relative one has the largest as 100, and is null where symmetry forbids the line. Brackets give the direction of the field that is absorbed. Only the main shares of the kinetic energy are given.", "The remaining notes are on the crystal's structure and ground state.", "In our tests on oxides, the gap in r²SCAN with a U missed measured ones by 0.5 eV on average, and was about as often too wide as too narrow.", "r²SCAN+U can choose the wrong magnetic order, or give one to a crystal that really has none."], "structure": {"cell": {"a": 7.086, "c": 6.256}, "sites": [["Y", "2a", 0, 0, 0], ["Y", "2c", 0, 0.5, 0.25], ["Mn", "2b", 0, 0, 0.5], ["As", "2d", 0, 0.5, 0.75], ["O", "8i", 0.1812, 0, 0.6748], ["O", "8i", 0.3189, 0, 0.0749]], "relaxed_in": "r²SCAN+U (U = 1.7 eV on Mn)", "starting_structure": "a calculated one, made by putting other elements into a structure from the Materials Project or the Crystallography Open Database and relaxing it with the learned potential PET-OMat"}, "values": {"infrared_active_lines": 16, "strongest_line_cm-1": 771, "its_intensity_km_per_mol": 3865, "total_intensity_km_per_mol": 9700, "highest_polar_longitudinal_frequency_cm-1": 937, "lines": [{"frequency_cm-1": 86, "symmetry": "A2", "relative_intensity": null, "raman_active": false, "kinetic_energy": "O 100%"}, {"frequency_cm-1": 126, "symmetry": "E (⊥ c)", "relative_intensity": 0, "raman_active": true, "kinetic_energy": "O 35%, Y 25%, As 23%"}, {"frequency_cm-1": 160, "symmetry": "B2 (∥ c)", "relative_intensity": 0, "raman_active": true, "kinetic_energy": "Y 75%"}, {"frequency_cm-1": 172, "symmetry": "E (⊥ c)", "relative_intensity": 1, "raman_active": true, "kinetic_energy": "O 55%, Y 44%"}, {"frequency_cm-1": 192, "symmetry": "A2", "relative_intensity": null, "raman_active": false, "kinetic_energy": "O 100%"}, {"frequency_cm-1": 203, "symmetry": "E (⊥ c)", "relative_intensity": 22, "raman_active": true, "kinetic_energy": "Y 53%, O 29%"}, {"frequency_cm-1": 229, "symmetry": "B1", "relative_intensity": null, "raman_active": true, "kinetic_energy": "O 100%"}, {"frequency_cm-1": 248, "symmetry": "B2 (∥ c)", "relative_intensity": 34, "raman_active": true, "kinetic_energy": "O 47%, Y 44%"}, {"frequency_cm-1": 252, "symmetry": "E (⊥ c)", "relative_intensity": 0, "raman_active": true, "kinetic_energy": "O 44%, Y 27%, Mn 17%"}, {"frequency_cm-1": 264, "symmetry": "B2 (∥ c)", "relative_intensity": 5, "raman_active": true, "kinetic_energy": "Y 33%, O 31%, As 25%"}, {"frequency_cm-1": 296, "symmetry": "E (⊥ c)", "relative_intensity": 3, "raman_active": true, "kinetic_energy": "O 71%, Mn 15%"}, {"frequency_cm-1": 306, "symmetry": "E (⊥ c)", "relative_intensity": 12, "raman_active": true, "kinetic_energy": "O 94%"}, {"frequency_cm-1": 330, "symmetry": "B1", "relative_intensity": null, "raman_active": true, "kinetic_energy": "O 100%"}, {"frequency_cm-1": 394, "symmetry": "A1", "relative_intensity": null, "raman_active": true, "kinetic_energy": "O 100%"}, {"frequency_cm-1": 405, "symmetry": "B2 (∥ c)", "relative_intensity": 5, "raman_active": true, "kinetic_energy": "O 56%, Mn 32%"}, {"frequency_cm-1": 408, "symmetry": "E (⊥ c)", "relative_intensity": 5, "raman_active": true, "kinetic_energy": "O 85%"}, {"frequency_cm-1": 478, "symmetry": "A1", "relative_intensity": null, "raman_active": true, "kinetic_energy": "O 100%"}, {"frequency_cm-1": 478, "symmetry": "B2 (∥ c)", "relative_intensity": 4, "raman_active": true, "kinetic_energy": "O 74%, As 24%"}, {"frequency_cm-1": 771, "symmetry": "E (⊥ c)", "relative_intensity": 100, "raman_active": true, "kinetic_energy": "O 76%, Mn 20%", "motion": "stretches Mn–O"}, {"frequency_cm-1": 806, "symmetry": "B2 (∥ c)", "relative_intensity": 45, "raman_active": true, "kinetic_energy": "O 72%, Mn 26%", "motion": "stretches Mn–O"}, {"frequency_cm-1": 816, "symmetry": "E (⊥ c)", "relative_intensity": 4, "raman_active": true, "kinetic_energy": "O 81%", "motion": "stretches As–O"}, {"frequency_cm-1": 862, "symmetry": "B2 (∥ c)", "relative_intensity": 10, "raman_active": true, "kinetic_energy": "O 82%, As 17%", "motion": "stretches As–O"}, {"frequency_cm-1": 865, "symmetry": "A1", "relative_intensity": null, "raman_active": true, "kinetic_energy": "O 100%", "motion": "stretches Mn–O"}, {"frequency_cm-1": 882, "symmetry": "A1", "relative_intensity": null, "raman_active": true, "kinetic_energy": "O 100%", "motion": "stretches As–O"}]}, "ground_state": {"method": "r²SCAN+U", "program": "dft", "energy_above_hull_meV_per_atom": 67, "magnetic_order": "antiferromagnetic"}, "notes_on_the_results": {"notes": ["The Born charges, as means over directions and each element's atoms, are 4.27 for Y, 3.69 for Mn, 3.64 for As and −1.98 for O. A line's dipole needn't follow from the mean Born charges, since their principal values run from 3.11 to 4.85 for Mn and from −3.62 to −0.84 for O."]}, "run_times": {"this_property": ["r²SCAN+U finite-difference Γ-point phonons with their ground state (24 atoms, 48 k-points, spin-polarised): 21 min on 16 vCPUs (Intel Xeon).", "r²SCAN+U single point with Berry-phase polarisation, 45 runs (24 atoms, 75 k-points, spin-polarised): 13 to 69 s each on 16 vCPUs, summing to 27 min.", "HSE06 single point (24 atoms, 16 k-points, spin-polarised): 5.5 min on 16 vCPUs (Intel Xeon).", "HSE06 DFPT permittivity and Born charges with their ground state (24 atoms, 16 k-points, further k-points of its own for the field's response, spin-polarised): 6.7 min on 32 vCPUs (Intel Xeon).", "Together these used 18 vCPU-hours."]}}